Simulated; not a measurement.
{"title": "SiH₃Cl(g) → SiH₃* + Cl*, at the two atoms of one dimer (bare Ge and bare Ge) on otherwise Cl-covered Ge(001)-2×1", "sort": "dissociative adsorption", "process": "epitaxy on Ge from the vapour, or its doping, pretreatment or contamination", "equation": "SiH₃Cl(g) → SiH₃* + Cl*", "surface": "Cl-covered Ge(001)-2×1: rows of dimers, eight to a cell. Each dangling bond bears Cl, except at the reacting site. The site is the two atoms of one dimer (Ge and Ge), which are bare. What it costs to uncover a site isn't counted. In the equation, * marks a group on the surface.", "molecules": ["chlorosilane"], "series": [{"series": "dissociative adsorption, as the cover of the other sites changes (reaction: SiH₃Cl(g) → SiH₃* + Cl*; crystal: Ge; face: (001)-2×1; at the two atoms of one dimer (bare Ge and bare Ge))", "what_changes": "the cover of the other sites", "here": "Cl"}, {"series": "dissociative adsorption, as the crystal changes (reaction: SiH₃Cl(g) → SiH₃* + Cl*; face: (001)-2×1; cover of the other sites: Cl; site: the two atoms of one dimer)", "what_changes": "the crystal", "here": "Ge, at the two atoms of one dimer (bare Ge and bare Ge)"}, {"series": "dissociative adsorption, as the reaction changes (crystal: Ge; face: (001)-2×1; cover of the other sites: Cl; at the two atoms of one dimer (bare Ge and bare Ge))", "what_changes": "the reaction", "here": "SiH₃Cl(g) → SiH₃* + Cl*"}], "method": {"slab": "The slab has 7 atomic layers, and was built at the bulk's r²SCAN+rVV10 lattice constants. Its lowest two layers are held, as is the underside's ending of H. The top's reconstruction and cover were chosen, and weren't tested against others. For this record DFT relaxed all but the 64 held atoms of the slab's 158 (Ge₁₁₂H₃₂Cl₁₄), in a periodic cell of 16.00 by 16.00 Å at 90° (2.56 nm²) that is 27.5 Å high.", "dft": "Plane-wave PAW DFT in our DFT code, with a cutoff of 510 eV (around which the plane waves fade out), the single k-point (0.25, 0.25), Gaussian smearing of 0.02 eV and a dipole correction. Each gas is one molecule in a box, at the same cutoff. Structures were converged on r²SCAN+rVV10's own forces, to 0.03 eV/Å unless a doubt says otherwise, by our optimiser, in which a learned potential only chooses the next point. Each energy is then a single point with a search for lower electronic states, magnetic ones included. The values in HSE06-D3(BJ), rev-vdW-DF2 and RPBE are such single points on r²SCAN+rVV10's structures, and not those methods' own minima or saddles. RPBE has no dispersion term, so can put a state that dispersion binds, as it does a large adsorbed molecule, far too high.", "search": "Paths were searched with the potential PET-MAD (PET-MAD-S 1.6, learned from r²SCAN without spin), with D3(BJ) added. From 2 choices of reacting atoms it relaxed 112 poses with the bonds half made, tried to climb from 18 of them to saddles, and drove the bonds from 10 other starts, and found 7 paths, repeats included. 2 of the lowest paths were then tried in DFT. The record gives one that runs downhill from the gas if there is one, and otherwise the lowest, preferring those without side reactions. Each saddle has a negative curvature in DFT, and was followed down on both sides. A lower path, or another reaction altogether, may exist. Any barrier between the gas and the path's start wasn't searched for in DFT.", "clusters": "A value “on a cluster” is the slab's in HSE06-D3(BJ), plus the named method's less HSE06-D3(BJ)'s on H15ClGe9Si, which is cut from each structure around the reacting atoms, with H on its 12 cut bonds. A gas is its own cluster. Those runs are our DFT code's, all-electron and scalar-relativistic, with the functionals in x2c-TZVPPall with added diffuse functions, and with no counterpoise correction. Whatever the cluster leaves out, such as most of a molecule's binding by dispersion, stays the hybrid's. As a test of the cut, the change from r²SCAN+rVV10 to HSE06-D3(BJ) in the barrier differs by 0.01 eV between cluster and slab, or 1% of that value.", "zero_point_terms": "They are harmonic, from the vibrations of 11 atoms at and around the reacting bonds, with all the others held. Each is for r²SCAN+rVV10's own states, and needn't suit a method whose value is between others.", "warnings": "The optimiser's points go through the program's interface for dynamics, which can warn of a trajectory's energy whenever the search jumps to an unrelated structure. A real change of electronic state at a given structure shows against its single point, and is then listed as a doubt."}, "known_errors": ["This sort of step missed our check against measurements. Against 3 measured activation energies of hydrides' and HCl's sticking on Si(001) and Ge(001), with zero-point terms added and the lowest of our mechanisms for each, r²SCAN+rVV10 was off by 0.33 eV on average (98% of their mean size), and too low in each. On the same structures the error was 0.26 eV (77%) in HSE06-D3(BJ), 0.21 eV (62%) in rev-vdW-DF2, 0.19 eV (57%) in RPBE. An apparent activation energy of sticking is only a rough measure of the saddle's energy from the gas.", "In 94 random steps of this kind, a second search with two to four times the tries found a path more than 0.1 eV lower, or one with no barrier, in 6, where barriers averaged 1.0 eV. Six slower ones hadn't ended, and neither search can find a mechanism that wasn't among its routes.", "On our structures, mostly of non-metals, VASP's single points repeated 133 of r²SCAN+rVV10's barriers to 0.008 eV on average (1% of their mean size), and 159 reaction energies to 0.012 eV (1%). A finer k-mesh moved such values by under 0.01 eV on average (under 1%), and by 0.17 eV at most.", "Energies are electronic ones, extrapolated to no smearing, with no zero-point, thermal or entropy terms and no spin–orbit coupling. They hold for this slab and coverage, and the slab's size wasn't varied for this case."], "reacting_bonds": {"site_and_mechanism": "SiH₃ goes to a surface Ge atom and Cl to the other", "bonds_to_form": ["Si159–Ge12", "Cl160–Ge11"], "bonds_to_break": ["Si159–Cl160"]}, "outcome": "One saddle was found on the path.", "values": [{"quantity": "barrier", "definition": "The energy of the saddle less that of the path's start.", "eV": {"r²SCAN+rVV10": 0.59, "HSE06-D3(BJ)": 0.6, "rev-vdW-DF2": 0.72, "RPBE": 0.74, "ωB97M-V on a cluster": 0.76}, "agreement": "The slab's 3 methods with dispersion span 0.13 eV, or 22% of r²SCAN+rVV10's value.", "zero_point_term_to_add_eV": {"r²SCAN+rVV10": -0.01}}, {"quantity": "saddle's energy from the gas", "definition": "The energy of the saddle less that of the reactants apart. It's negative where the saddle lies below the gas's level.", "eV": {"r²SCAN+rVV10": -0.14, "HSE06-D3(BJ)": -0.24, "rev-vdW-DF2": 0.05, "RPBE": 0.68, "ωB97M-V on a cluster": -0.08}, "agreement": "The slab's 3 methods with dispersion disagree on the sign, and span 0.29 eV, or 207% of r²SCAN+rVV10's value. RPBE, without dispersion, has the opposite sign to r²SCAN+rVV10.", "zero_point_term_to_add_eV": {"r²SCAN+rVV10": 0.02}}, {"quantity": "reverse barrier", "definition": "The energy of the saddle less that of the path's end.", "eV": {"r²SCAN+rVV10": 1.43, "HSE06-D3(BJ)": 1.46, "rev-vdW-DF2": 1.25, "RPBE": 1.26, "ωB97M-V on a cluster": 1.53}, "agreement": "The slab's 3 methods with dispersion span 0.21 eV, or 15% of r²SCAN+rVV10's value.", "zero_point_term_to_add_eV": {"r²SCAN+rVV10": 0.0}}, {"quantity": "adsorption energy", "definition": "The energy of the path's start less that of the reactants apart. It's negative where the gas binds, before it reacts. Only places near the reacting sites were searched.", "eV": {"r²SCAN+rVV10": -0.72, "HSE06-D3(BJ)": -0.83, "rev-vdW-DF2": -0.67, "RPBE": -0.06, "ωB97M-V on a cluster": -0.84}, "agreement": "The slab's 3 methods with dispersion agree on the sign, and span 0.16 eV, or 22% of r²SCAN+rVV10's value. RPBE, without dispersion, has the same sign as r²SCAN+rVV10.", "zero_point_term_to_add_eV": {"r²SCAN+rVV10": 0.03}}, {"quantity": "reaction energy", "definition": "The energy of the path's end less that of the reactants apart. It's negative where the step releases energy. The product is the minimum in which this path ends, and may not be the lowest.", "eV": {"r²SCAN+rVV10": -1.57, "HSE06-D3(BJ)": -1.69, "rev-vdW-DF2": -1.2, "RPBE": -0.58, "ωB97M-V on a cluster": -1.61}, "agreement": "The slab's 3 methods with dispersion agree on the sign, and span 0.49 eV, or 31% of r²SCAN+rVV10's value. RPBE, without dispersion, has the same sign as r²SCAN+rVV10.", "zero_point_term_to_add_eV": {"r²SCAN+rVV10": 0.02}}], "rate_constants": {"about": "log₁₀ of rates in s⁻¹ over one saddle at one site, by harmonic transition-state theory. Each takes its method's energies, and r²SCAN+rVV10's quantum vibrations of the atoms that the zero-point terms cover, with those under 50 cm⁻¹ raised to that. The spread is that of the methods with dispersion. It isn't the whole error, since tunnelling, other paths, anharmonic motion and the other atoms' entropy are left out. None is given where a barrier is too low for the theory, or from a molecule that the method binds by under 3kT. They haven't been checked against measurements, and aren't rates of growth or etching.", "tables": [{"of": "From the gas over the saddle. It's for a free site and an ideal gas at 1 Torr, and holds while adsorbed molecules mostly desorb again. None is given where they would mostly fill the site.", "rates": [{"celsius": 300, "log10_per_second": {"r²SCAN+rVV10": 2.2, "HSE06-D3(BJ)": 3.1, "rev-vdW-DF2": 0.5, "RPBE": -5.0, "ωB97M-V on a cluster": 1.7}, "spread_in_decades": 2.6}, {"celsius": 400, "log10_per_second": {"r²SCAN+rVV10": 2.2, "HSE06-D3(BJ)": 2.9, "rev-vdW-DF2": 0.7, "RPBE": -4.0, "ωB97M-V on a cluster": 1.7}, "spread_in_decades": 2.2}, {"celsius": 500, "log10_per_second": {"r²SCAN+rVV10": 2.1, "HSE06-D3(BJ)": 2.8, "rev-vdW-DF2": 0.9, "RPBE": -3.2, "ωB97M-V on a cluster": 1.8}, "spread_in_decades": 1.9}]}, {"of": "From the path's start over the saddle. The molecule can desorb instead, so this doesn't rank gases by how readily they react.", "rates": [{"celsius": 300, "log10_per_second": {"r²SCAN+rVV10": 7.0, "HSE06-D3(BJ)": 6.9, "rev-vdW-DF2": 5.8, "RPBE": null, "ωB97M-V on a cluster": 5.4}, "spread_in_decades": 1.6}, {"celsius": 400, "log10_per_second": {"r²SCAN+rVV10": 7.7, "HSE06-D3(BJ)": 7.6, "rev-vdW-DF2": 6.7, "RPBE": null, "ωB97M-V on a cluster": 6.4}, "spread_in_decades": 1.3}, {"celsius": 500, "log10_per_second": {"r²SCAN+rVV10": 8.3, "HSE06-D3(BJ)": 8.2, "rev-vdW-DF2": 7.4, "RPBE": null, "ωB97M-V on a cluster": 7.1}, "spread_in_decades": 1.2}]}, {"of": "Backwards from the path's end over the saddle.", "rates": [{"celsius": 300, "log10_per_second": {"r²SCAN+rVV10": -0.1, "HSE06-D3(BJ)": -0.3, "rev-vdW-DF2": 1.5, "RPBE": 1.4, "ωB97M-V on a cluster": -0.9}, "spread_in_decades": 2.4}, {"celsius": 400, "log10_per_second": {"r²SCAN+rVV10": 1.8, "HSE06-D3(BJ)": 1.6, "rev-vdW-DF2": 3.1, "RPBE": 3.1, "ωB97M-V on a cluster": 1.1}, "spread_in_decades": 2.0}, {"celsius": 500, "log10_per_second": {"r²SCAN+rVV10": 3.2, "HSE06-D3(BJ)": 3.0, "rev-vdW-DF2": 4.3, "RPBE": 4.3, "ωB97M-V on a cluster": 2.5}, "spread_in_decades": 1.8}]}]}, "states": {"about": "All of these are r²SCAN+rVV10's, unless a key names another method. An atom's number is its place in the cell, and a bonded neighbour is any atom within about 1.3 times the sum of the covalent radii, which at a saddle can be a mere contact. Energies count from the surface before the step, with any arriving gas far away. An imaginary wavenumber is from DFT's curvature along a direction that the optimiser's model gave, so its size is a lower limit. Stiff vibrations are the harmonic ones above 1300 cm⁻¹, of the atoms around the reacting bonds alone. Bader's charges are left out where their basins were doubtful, and on a slab with covalent bonds between like atoms, where their signs can mislead. Löwdin's are on another scale, and are too positive by the electrons that their orbitals miss, as their mean shows. A slab's gap and edges are those of the whole thin slab at its k-points, surface states and underside included, so they aren't the material's own. Those points omit Γ, so they can overstate even the slab's gap, and serve only to compare states. Where a molecule has no bound empty level, its LUMO is a state of its box. The dipole is the whole cell's, and is positive where its positive end is on top.", "in_order": [{"state": "the surface before the step", "is": "a minimum", "bonded_neighbours_Å": {"Ge11": "Ge23 2.43, Ge27 2.44, Ge12 2.53", "Ge12": "Ge11 2.53, Ge28 2.53, Ge24 2.53"}, "loewdin_charges_e": {"Ge11": 0.26, "Ge12": 0.01, "mean of all atoms": 0.03}, "gap_eV": {"r²SCAN+rVV10": 1.1, "HSE06-D3(BJ)": 1.51}, "band_edges_from_the_vacuum_eV": {"r²SCAN+rVV10": {"highest_filled": -6.46, "lowest_empty": -5.36}, "HSE06-D3(BJ)": {"highest_filled": -6.7, "lowest_empty": -5.19}}, "dipole_e_Å": -1.9}, {"state": "the arriving gas", "is": "a molecule of SiH₃Cl", "lengths_Å": {"Si159–Cl160": 2.05}, "stiff_vibrations_per_cm": [2246, 2255, 2256], "bonded_neighbours_Å": {"Si159": "H162 1.48, H161 1.48, H163 1.48, Cl160 2.05", "Cl160": "Si159 2.05"}, "loewdin_charges_e": {"Si159": 0.8, "Cl160": -0.26, "mean of all atoms": 0.06}, "homo_lumo_gap_eV": {"r²SCAN+rVV10": 7.31, "HSE06-D3(BJ)": 7.88}}, {"state": "the path's start", "is": "a minimum", "energy_eV": -0.72, "lengths_Å": {"Si159–Ge12": 3.77, "Cl160–Ge11": 2.55, "Si159–Cl160": 2.12}, "stiff_vibrations_per_cm": [2260, 2288, 2293], "bonded_neighbours_Å": {"Ge11": "Ge27 2.45, Ge23 2.45, Ge12 2.58, Cl160 2.55", "Ge12": "Ge28 2.53, Ge24 2.53, Ge11 2.58", "Si159": "H162 1.47, H163 1.47, H161 1.47, Cl160 2.12", "Cl160": "Si159 2.12, Ge11 2.55"}, "loewdin_charges_e": {"Ge11": 0.22, "Ge12": -0.05, "Si159": 0.77, "Cl160": -0.09, "mean of all atoms": 0.03}, "gap_eV": {"r²SCAN+rVV10": 1.69, "HSE06-D3(BJ)": 2.09}, "dipole_e_Å": -1.37}, {"state": "the saddle", "is": "a saddle", "energy_eV": -0.14, "lengths_Å": {"Si159–Ge12": 2.82, "Cl160–Ge11": 2.32, "Si159–Cl160": 2.42}, "angles_deg": {"Cl160–Si159–Ge12": 79, "Si159–Cl160–Ge11": 104}, "imaginary_wavenumber_per_cm": 242, "stiff_vibrations_per_cm": [2208, 2213, 2271], "bonded_neighbours_Å": {"Ge11": "Cl160 2.32, Ge27 2.44, Ge23 2.44, Ge12 2.48", "Ge12": "Ge11 2.48, Ge28 2.48, Ge24 2.48, Si159 2.82", "Si159": "H162 1.47, H163 1.48, H161 1.48, Cl160 2.42, Ge12 2.82", "Cl160": "Ge11 2.32, Si159 2.42"}, "loewdin_charges_e": {"Ge11": 0.24, "Ge12": -0.06, "Si159": 0.65, "Cl160": -0.11, "mean of all atoms": 0.03}, "gap_eV": {"r²SCAN+rVV10": 1.72, "HSE06-D3(BJ)": 2.12}, "dipole_e_Å": -1.68}, {"state": "the path's end", "is": "a minimum", "energy_eV": -1.57, "lengths_Å": {"Si159–Ge12": 2.4, "Cl160–Ge11": 2.17, "Si159–Cl160": 3.93}, "stiff_vibrations_per_cm": [2237, 2259, 2264], "bonded_neighbours_Å": {"Ge11": "Cl160 2.17, Ge23 2.45, Ge27 2.45, Ge12 2.51", "Ge12": "Si159 2.40, Ge28 2.45, Ge24 2.46, Ge11 2.51", "Si159": "H163 1.48, H162 1.48, H161 1.48, Ge12 2.40", "Cl160": "Ge11 2.17"}, "loewdin_charges_e": {"Ge11": 0.33, "Ge12": -0.02, "Si159": 0.48, "Cl160": -0.22, "mean of all atoms": 0.03}, "gap_eV": {"r²SCAN+rVV10": 1.75, "HSE06-D3(BJ)": 2.15}, "dipole_e_Å": -1.83}]}, "structures": {"about": "Positions in Å of the reacting groups and the atoms that hold them, with the vacuum along +z. The slab is periodic in its plane, so two bonded atoms may be printed a cell apart. The minima and saddles are r²SCAN+rVV10's.", "the path's start": "Ge11 9.02 8.00 15.14; Ge12 11.51 8.00 15.81; Ge23 8.10 6.01 14.05; Ge24 11.89 6.16 14.13; Ge27 8.10 9.99 14.06; Ge28 11.89 9.84 14.13; Si159 9.25 7.90 18.83; Cl160 7.74 8.00 17.34; H161 8.47 7.86 20.08; H162 10.01 6.67 18.56; H163 10.05 9.14 18.68", "the saddle": "Ge11 8.92 8.01 15.14; Ge12 11.36 8.00 15.62; Ge23 8.08 5.98 14.07; Ge24 11.91 6.10 14.12; Ge27 8.08 10.03 14.06; Ge28 11.90 9.90 14.11; Si159 10.78 7.98 18.38; Cl160 8.56 8.09 17.43; H161 9.97 8.25 19.59; H162 11.18 6.56 18.38; H163 11.87 8.98 18.43", "the path's end": "Ge11 8.78 8.00 15.31; Ge12 11.29 8.02 15.47; Ge23 8.10 6.00 14.07; Ge24 11.90 6.06 14.11; Ge27 8.09 10.00 14.07; Ge28 11.89 9.95 14.08; Si159 11.85 8.21 17.79; Cl160 7.96 7.98 17.32; H161 10.86 9.14 18.36; H162 11.74 6.86 18.40; H163 13.23 8.74 17.89"}, "run_times": ["relaxations with the learned potential PET-MAD and D3(BJ) (158 atoms): 47 s on 8 vCPUs (AMD EPYC).", "r²SCAN+rVV10 relaxation in our DFT code, with the learned potential PET-MAD choosing the steps, 6 runs (158 to 163 atoms): 113 to 545 s each on 16 vCPUs (AMD EPYC, Intel Xeon).", "r²SCAN+rVV10 single point in our DFT code, with a search for lower electronic states, 9 runs (158 to 163 atoms): 208 to 1,017 s each on 16 vCPUs (AMD EPYC, Intel Xeon).", "search for the step's paths with the learned potential PET-MAD and D3(BJ) (163 atoms): 3,483 s on 16 vCPUs (AMD EPYC).", "r²SCAN+rVV10 relaxation of a molecule in our DFT code, with the learned potential PET-MAD choosing the steps (5 atoms): 15 s on 8 vCPUs (AMD EPYC).", "r²SCAN+rVV10 single point of a molecule in our DFT code, with a search for lower electronic states (5 atoms): 17 s on 8 vCPUs (AMD EPYC).", "r²SCAN+rVV10 search for saddles and their ends in our DFT code, with the learned potential PET-MAD choosing the steps (163 atoms): 2,151 s on 16 vCPUs (AMD EPYC).", "rev-vdW-DF2 single point of a molecule in our DFT code, with a search for lower electronic states (5 atoms): 19 s on 8 vCPUs (AMD EPYC).", "RPBE single point of a molecule in our DFT code, with a search for lower electronic states (5 atoms): 10 s on 8 vCPUs (AMD EPYC).", "HSE06-D3(BJ) single point of a molecule in our DFT code, with a search for lower electronic states (5 atoms): 18 s on 8 vCPUs (AMD EPYC).", "rev-vdW-DF2 single point in our DFT code, with a search for lower electronic states (158 atoms): 143 s on 16 vCPUs (AMD EPYC).", "RPBE single point in our DFT code, with a search for lower electronic states (158 atoms): 155 s on 16 vCPUs (AMD EPYC).", "HSE06-D3(BJ) single point in our DFT code, with a search for lower electronic states (158 atoms): 40 s on one H200.", "rev-vdW-DF2 single points on 3 structures in our DFT code, with a search for lower electronic states (163 atoms): 819 s on 16 vCPUs (AMD EPYC).", "RPBE single points on 3 structures in our DFT code, with a search for lower electronic states (163 atoms): 564 s on 16 vCPUs (AMD EPYC).", "HSE06-D3(BJ) single points on 3 structures in our DFT code, with a search for lower electronic states (163 atoms): 130 s on one H100.", "r²SCAN+rVV10 force constants by finite differences in our DFT code, 4 runs (158 to 163 atoms): 837 to 2,567 s each on 16 vCPUs (AMD EPYC).", "r²SCAN+rVV10 force constants by finite differences in our DFT code (5 atoms): 81 s on 8 vCPUs (AMD EPYC).", "single points of a molecule or a capped cluster in HSE06-D3(BJ), ωB97M-V, r²SCAN+rVV10, in a triple-zeta basis, in our DFT code, 2 runs (5 to 21 atoms): 8 to 35 s each on 8 vCPUs (AMD EPYC).", "single points of a molecule or a capped cluster in HSE06-D3(BJ), ωB97M-V, r²SCAN+rVV10, in a triple-zeta basis, in our DFT code, 3 runs (26 atoms): 36 to 42 s each on 16 vCPUs (AMD EPYC)."]}